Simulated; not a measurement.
{"formula": "NiRhBO5", "space_group": "Cc", "property": "magnetic ground state among collinear orders", "method": {"name": "r²SCAN", "program": "dft", "known_error": "On insulators without a U in our tests, it told rightly whether a magnet has a net moment or is an antiferromagnet in 124 of 135, missed measured ordered moments by 0.4 μB on average, and gave an order to 9 of 22 that really have none. Its competing phases and elements may have used any of our builds. Put on one zero, their energies agreed within 0.13 meV per atom in nine of ten, but about one magnetic run in fifty ended in another state."}, "notes": ["The moments are spins alone, and a site's is that within a sphere whose radius is about 0.4 of its atom's shortest bond. That holds only a third to three quarters of a 4d or 5d ion's spin.", "A label such as O2 counts that element's sites, in the structure's order."], "caution": "Some of these results are doubtful; see the notes after them.", "values": {"magnetic_order": "antiferromagnetic", "kind_of_order_is_decided_in_this_method": true, "net_moment_μB_per_formula_unit": 0.0, "site_moments_μB": {"Ni": [1.07, -1.07], "Rh": [0.31, -0.31], "O2": [0.1, -0.1], "O1": [0.09, -0.09], "O4": [0.06, -0.06]}, "list_of_orders": [{"order": "the ground state's order (spins opposed in all of the Ni–Ni pairs at 3.86 Å and all at 4.18 Å)", "energy_meV_per_magnetic_atom": -33}, {"order": "spins opposed in none of the Ni–Ni pairs at 3.86 Å and all at 4.18 Å", "energy_meV_per_magnetic_atom": -19.4}, {"order": "spins opposed in none of the Ni–Ni pairs at 3.86 Å and half at 4.18 Å, with much smaller moments on Rh", "energy_meV_per_magnetic_atom": -2.0}, {"order": "spins opposed in all of the Ni–Ni pairs at 3.86 Å and none at 4.18 Å, with much smaller moments on Rh", "energy_meV_per_magnetic_atom": -2.0}, {"order": "parallel spins, with much smaller moments on Rh", "energy_meV_per_magnetic_atom": 0}]}, "structure": {"cell": {"a": 6.365, "b": 7.76, "c": 6.725, "beta": 113.26}, "sites": [["Ni", "4a", 0, 0.1604, 0], ["Rh", "4a", 0.0652, 0.4884, 0.8054], ["B", "4a", 0.0862, 0.1625, 0.565], ["O", "4a", 0.0026, 0.2454, 0.7114], ["O", "4a", 0.0747, 0.3887, 0.0617], ["O", "4a", 0.1807, 0.2777, 0.4527], ["O", "4a", 0.2318, 0.0134, 0.6748], ["O", "4a", 0.3975, 0.4454, 0.8979]], "relaxed_in": "r²SCAN", "starting_structure": "a calculated one from the Alexandria database"}, "ground_state": {"method": "r²SCAN", "program": "dft", "energy_above_hull_meV_per_atom": 169}, "notes_on_the_results": {"notes": ["By their coarse meshes of k-points, the list's energies can be several meV off.", "The crystal's relaxation moved far from the starting structure.", "The crystal's relaxation began in space group C2/c with 16 atoms in the primitive cell, and didn't keep that symmetry.", "Spins are opposed in all of the Ni–Ni pairs at 3.86 Å and in all at 4.18 Å. The spins form alternating (001) layers, 3.1 Å apart.", "This is the lowest state found from 24 collinear starts. The list's distances and energies, per Ni, are from rougher runs with fewer k-points, on one structure close to the final one. With the two compared states relaxed and with the full k-points, this state lies 30 meV per Ni below parallel spins. The list leaves out further states, from −1.7 up.", "Parallel spins gain 277 meV per Ni when they are relaxed from this order's own structure. The comparison of the orders is with that state, on a finer k-mesh than the other final runs', on whose own mesh it lies 31 meV per Ni above this one.", "Without a U, the gap in r²SCAN of a compound with moments on an open d shell can be several times too narrow.", "The ground state leaves out spin–orbit coupling, which is strong on Rh, and can change or remove the moments, and with them the order and any gap."]}}